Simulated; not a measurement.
{"material": "amorphous Zr₆₂Si₃₈", "family": "amorphous metals", "design": {"base": "Zr", "second": "Si", "second_percent": 38, "third": null, "third_percent": 0, "fourth": null, "fourth_percent": 0}, "nominal_atomic_percent": {"Si": 38.0, "Zr": 62.0}, "method": "The learned potential PET-MAD-S 1.6 cooled 6 melts of about 100 atoms (starting temperature 2500 to 2800 K) at 28 to 31 K/ps, with its pressure corrected to DFT's, to 45% of their starting temperature, and then to 300 K in a few ps. r²SCAN then relaxed each glass's atoms and volume at 0 K. So fast a quench leaves more disorder than a real glass has, and the composition may really crystallise or unmix. VASP then calculated the cells in r²SCAN at one k-point, without spin. A cell counts as relaxed if no force is over 0.15 eV/Å. For the moduli, our DFT code relaxed the atoms of each cell further, to a tolerance of 0.01 eV/Å, in r²SCAN at one k-point, at VASP's volume and with spin treated as in VASP. In the cells that gave moduli, no atom moved by more than 0.07 Å. Our DFT code then relaxed the atoms again under each of six strains, at ±1%. A cell gives no moduli if an atom then moves by over 0.15 Å. The cells that stay elastic may be stiffer than the others. One k-point is coarse for a metal, so a finer mesh could move the moduli either way. The moduli are Voigt's averages, an upper bound. Neighbours are counted within the mean of their solid-angle shells, and their means are over the atoms. The mean bond length averages each kind of bond's median. The formation energy is from the elements' crystals and molecules, whose runs had their own cutoff and k-meshes, with no correction.", "check_against_measurements": {"summary": "Against measurements on amorphous metals, this method's mean error, and its root-mean-square error in a change, were: density 3% high and 9% (31 cases); Young's modulus 9% low and 17% (58 cases, and 2 with no value). Over amorphous materials of all sorts, they were 1% high and 2% for 50 bond lengths, and 1% high and 13% for 53 coordination numbers. No formation energy or thermal conductivity was compared. Magnetisations were compared almost only for alloys rich in Fe, Co and Ni. The spins start parallel, so a dilute alloy can keep a moment here and really be no ferromagnet, as Co₄₅Y₅₅ did, with 0.12 T. Moduli for which DFT relaxed the atoms under strain, as here, weren't compared with measurements. In those that were, a learned potential proposed how the atoms shift, which relaxes them less fully, and so gives stiffer values. So this record's method is probably further below measured moduli, on average, than that comparison shows.", "properties": {"density": {"bar": "missed, with an error in a change of 9%, against a bar of 5.5% and 80% for predicting no change", "least_change_taken_as_resolved": "10%"}, "Young's modulus": {"bar": "unchecked", "least_change_taken_as_resolved": "22%"}}}, "caution": "Some of these results are doubtful; see the notes after them.", "density_g_per_cm3": {"mean": 5.688, "standard_error": 0.008, "cells": 6}, "youngs_modulus_gpa": {"mean": 119.176, "standard_error": 3.397, "cells": 4}, "mean_coordination": {"mean": 11.823, "standard_error": 0.055, "cells": 6}, "mean_bond_length_angstrom": {"mean": 3.047, "standard_error": 0.007, "cells": 6}, "formation_energy_ev_per_atom": {"mean": -0.603, "standard_error": 0.005, "cells": 6}, "reuss_lower_bound_on_youngs_modulus_gpa": 112.275, "neighbours": {"Si": {"Si": {"number": 1.632, "median_distance_angstrom": 3.011}, "Zr": {"number": 8.096, "median_distance_angstrom": 2.816}}, "Zr": {"Si": {"number": 4.962, "median_distance_angstrom": 2.816}, "Zr": {"number": 8.145, "median_distance_angstrom": 3.332}}}, "notes_on_the_results": {"remarks": ["Cell 4 gave no elastic constants. An atom moved by over 0.15 Å under a strain of 1%, which doesn't count as elastic.", "Cell 5 gave no elastic constants. An atom moved by over 0.15 Å under a strain of 1%, which doesn't count as elastic.", "For Si–Si, over half of the pairs counted lie more than 0.4 Å beyond the sum of their covalent radii, so the figures may take in near contacts as well as bonds."]}, "run_times": ["tight r²SCAN relaxation in our DFT code, 6 runs (100 atoms): 15 to 27 s each on 16 vCPUs (AMD EPYC).", "r²SCAN relaxations in our DFT code at a strain of each sign, 27 runs (100 atoms): 33 to 131 s each on 16 vCPUs (AMD EPYC, Intel Xeon)."]}